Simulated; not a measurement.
{"material": "amorphous SiO₂/largely crystalline HfO₂ with an oxide layer of 75% Na and 25% In", "family": "dipole layers between amorphous silica and largely crystalline hafnia", "design": {"dopant": "In", "codopant": "Na", "share": 75}, "added_cations_1e14_per_cm2": {"In": 1.81, "Na": 5.44}, "method": "Learned potentials made this structure. NEP89 quenched the two films, and PET-MAD relaxed them, and then, with every mass set to 25 u, melted the middle of the stack at 5000 K, held it at 3200 K for 4.5 ps, cooled it to 1400 K in 9 ps and then to 100 K, and relaxed it. r²SCAN at 500 eV (PAW, Γ point, dipole correction) then relaxed it for up to 12 steps, towards 0.12 eV/Å. Atoms tagged 0 stayed where the potentials put them, and those tagged 2 moved as one body. The undoped stacks' and crystalline oxides' values were calculated beforehand in the DFT code, with the same PAW files. A threshold shift is the vacuum step of a blank, which is the same stack with a layer of HfO₂, less this stack's.", "check_against_measurements": "This method missed its check: for six elements, differences between mean shifts were 0.32 V off, where 0.25 was allowed and predicting no change gives 0.44. That supports a large change's direction, and not its size. The other quantities are unchecked. No measured shift was compared for In. No measured shift was compared for Na.", "limits": "There is no silicon channel, gate metal or fixed charge, and the layer was put at the interface by hand. The potentials have no explicit long-range electrostatics. PET-MAD's energies favour large dipoles more than r²SCAN's do, so it probably exaggerates differences between layers. The slab's free faces can set its gap. The melt's height is fixed by an assumed volume for each oxide, which the added thickness mostly repeats.", "note": "This is one small glass. Its step scatters from glass to glass by 0.6 to 1.2 V, depending on the layer, so only the mean of many is a prediction. A state's shares are as the DFT code divides it among the atoms, and another division would give other shares.", "zero_of_the_shifts": "The blank only adds HfO₂ to HfO₂, which should shift nothing, yet its vacuum step lies 0.26 ± 0.05 V from that of the stack with no layer, for an unknown cause. So the zero of these shifts is unsure by about that much, and those from the blank were mostly more negative than the measured ones.", "threshold_shift_of_all_cells_V": {"mean": -1.382, "standard_error": 0.087, "cells": 126, "mean_from_the_stack_with_no_layer": -1.115}, "r2SCAN": {"vacuum_step_hafnia_less_silica_eV": 0.566, "slab_gap_eV": 2.624, "highest_filled_state_shares": {"O": 0.96, "Si": 0.0, "Hf": 0.04, "In": 0.0, "Na": 0.0}, "lowest_empty_state_shares": {"O": 0.49, "Si": 0.01, "Hf": 0.07, "In": 0.41, "Na": 0.01}, "threshold_shift_V": -2.256, "largest_force_left_eV_per_angstrom": 0.06, "dopants": {"In": {"effective_coordination_number": 4.22, "oxygen_bond_angstrom": 2.13, "share_of_its_oxygens_on_Si": 0.25, "share_of_its_oxygens_on_Hf": 0.88}, "Na": {"effective_coordination_number": 4.51, "oxygen_bond_angstrom": 2.37, "share_of_its_oxygens_on_Si": 0.52, "share_of_its_oxygens_on_Hf": 0.65}}, "Si_O_Si_bridges": 42, "oxygens_on_one_Si": 12, "O_O_bonds": 0}, "structure_from_the_learned_potentials": {"cell_angstrom": [10.5, 10.5, 28.0], "elements": "O O O O O O O O O Si O O Si Si O Si Si Si O O O O O O O Si O O O O O Si O O O O O O O O O O Si Si Si O Si O O O Si O O O Si Si O O Si Si Si O Si O Si Si O O Si O Si Si O Hf O O O O O O O Hf Hf O O O Hf Hf O Hf O O O Hf Hf O Hf O O O Hf O O O O O O Hf O O O O Hf O O Hf O Hf Hf O O O O Hf O Hf O O O O O Hf O Hf Hf O Hf Hf O Hf O Hf O O O In O Na O O Na In Na O Na Na O Na", "tags": "10010001001010111010110111011000110111100011001000000010111011111011000022212112122111212112221111111212121121222111112212211211122222122122212211111111111111", "positions_angstrom": [[1.937, 1.694, 10.468], [7.977, 2.748, 6.696], [0.426, 9.484, 7.278], [2.972, 10.334, 12.036], [2.584, 2.646, 5.569], [4.185, 0.449, 6.03], [9.515, 9.741, 5.092], [1.692, 5.696, 9.761], [2.039, 4.202, 7.595], [7.746, 1.691, 7.892], [0.62, 0.779, 12.841], [6.371, 1.012, 7.435], [2.844, 1.066, 9.227], [0.568, 9.525, 5.652], [6.238, 4.167, 13.001], [5.412, 5.383, 9.37], [1.586, 6.445, 11.24], [9.56, 9.828, 8.066], [7.023, 9.395, 9.732], [1.297, 8.131, 5.155], [8.577, 6.115, 9.943], [2.722, 9.974, 9.46], [8.597, 4.931, 5.455], [8.463, 8.23, 11.586], [7.116, 2.238, 9.361], [1.112, 2.703, 18.003], [0.085, 3.268, 6.067], [8.365, 4.891, 14.65], [5.835, 1.952, 11.67], [8.351, 9.051, 7.311], [9.152, 0.88, 7.896], [5.559, 10.349, 6.688], [2.512, 3.286, 17.223], [2.315, 5.554, 12.307], [2.138, 6.81, 7.33], [2.579, 2.402, 12.954], [9.652, 9.371, 9.59], [5.729, 2.08, 14.412], [2.15, 7.961, 11.078], [9.245, 4.48, 8.039], [2.243, 1.184, 7.721], [7.773, 6.522, 7.406], [8.902, 6.697, 11.398], [3.101, 9.226, 10.835], [9.147, 3.828, 6.53], [1.614, 5.299, 5.272], [6.504, 2.553, 13.051], [8.038, 7.598, 5.069], [1.598, 0.23, 5.319], [6.657, 4.666, 8.665], [1.607, 3.85, 6.076], [4.051, 5.562, 8.588], [10.165, 6.702, 6.435], [6.602, 9.758, 5.548], [5.676, 2.481, 10.133], [1.216, 6.734, 5.995], [0.705, 3.838, 15.295], [5.871, 6.962, 9.541], [5.665, 8.611, 9.356], [2.69, 1.112, 6.152], [7.151, 5.315, 13.705], [10.486, 6.503, 11.667], [8.379, 9.514, 10.606], [4.657, 8.857, 10.62], [1.996, 1.193, 12.086], [8.066, 5.465, 8.586], [5.118, 4.076, 10.376], [8.518, 0.276, 11.526], [8.619, 6.443, 6.033], [5.19, 9.317, 7.92], [2.451, 5.576, 8.343], [8.099, 9.102, 5.699], [5.786, 3.846, 21.114], [4.317, 7.346, 22.501], [3.021, 2.099, 22.876], [4.262, 1.688, 18.75], [5.463, 9.096, 22.927], [5.327, 4.025, 17.858], [5.296, 7.137, 17.734], [8.316, 3.847, 20.924], [9.327, 8.568, 18.116], [6.903, 5.596, 21.404], [1.652, 2.099, 21.401], [6.797, 5.72, 19.387], [8.025, 2.215, 13.395], [9.605, 8.757, 14.238], [1.654, 9.098, 21.399], [7.455, 7.411, 18.321], [0.214, 2.096, 22.928], [2.886, 9.502, 16.314], [4.18, 8.597, 15.057], [3.022, 9.1, 22.874], [3.02, 5.602, 22.875], [4.316, 0.346, 22.504], [7.166, 3.927, 18.521], [1.822, 2.408, 19.388], [3.718, 3.517, 18.949], [4.035, 9.528, 17.964], [2.721, 5.58, 18.731], [8.031, 3.012, 16.794], [9.176, 0.067, 13.441], [3.067, 7.348, 20.916], [8.393, 5.483, 17.632], [5.461, 5.595, 22.926], [2.75, 7.353, 16.917], [8.271, 5.599, 22.88], [6.896, 2.039, 19.284], [7.49, 1.445, 15.453], [0.536, 3.848, 21.114], [1.813, 8.858, 19.264], [0.538, 7.348, 21.113], [0.215, 9.098, 22.927], [9.567, 7.347, 22.506], [0.179, 6.273, 16.061], [7.369, 10.321, 14.29], [4.718, 6.853, 15.845], [7.946, 6.01, 12.472], [9.742, 8.077, 16.102], [4.315, 3.845, 22.504], [8.317, 0.347, 20.922], [0.885, 9.282, 16.481], [8.273, 2.099, 22.881], [8.318, 7.346, 20.922], [9.382, 4.426, 16.297], [7.744, 7.738, 16.345], [6.904, 2.098, 21.406], [6.676, 9.099, 19.227], [9.58, 1.151, 15.119], [0.269, 4.085, 17.881], [3.066, 0.348, 20.918], [5.788, 0.348, 21.114], [9.569, 0.346, 22.505], [0.538, 0.347, 21.11], [1.652, 5.599, 21.4], [1.906, 5.33, 16.788], [5.463, 2.096, 22.931], [6.904, 9.097, 21.404], [5.732, 0.382, 18.68], [5.79, 7.346, 21.113], [9.566, 3.847, 22.508], [8.272, 9.1, 22.879], [3.467, 7.649, 18.803], [3.064, 3.848, 20.92], [0.214, 5.598, 22.929], [4.352, 1.734, 9.445], [1.106, 1.846, 14.823], [6.07, 6.289, 14.414], [4.391, 2.254, 16.247], [6.293, 0.689, 16.842], [3.463, 5.321, 15.542], [7.244, 8.19, 14.102], [0.273, 9.993, 18.463], [2.776, 3.789, 10.979], [0.383, 1.361, 17.535], [4.666, 0.092, 13.783], [3.793, 4.337, 13.551], [2.769, 0.755, 15.424], [0.414, 5.391, 13.684]]}, "structure_after_r2SCAN": {"cell_angstrom": [10.5, 10.5, 28.0], "elements": "O O O O O O O O O Si O O Si Si O Si Si Si O O O O O O O Si O O O O O Si O O O O O O O O O O Si Si Si O Si O O O Si O O O Si Si O O Si Si Si O Si O Si Si O O Si O Si Si O Hf O O O O O O O Hf Hf O O O Hf Hf O Hf O O O Hf Hf O Hf O O O Hf O O O O O O Hf O O O O Hf O O Hf O Hf Hf O O O O Hf O Hf O O O O O Hf O Hf Hf O Hf Hf O Hf O Hf O O O In O Na O O Na In Na O Na Na O Na", "tags": "10010001001010111010110111011000110111100011001000000010111011111011000022212112122111212112221111111212121121222111112212211211122222122122212211111111111111", "positions_angstrom": [[1.896, 1.626, 10.47], [7.977, 2.748, 6.696], [0.426, 9.484, 7.278], [2.961, 10.266, 12.029], [2.584, 2.646, 5.569], [4.185, 0.449, 6.03], [9.515, 9.741, 5.092], [1.688, 5.67, 9.752], [2.039, 4.202, 7.595], [7.746, 1.691, 7.892], [0.733, 0.848, 12.97], [6.371, 1.012, 7.435], [2.827, 1.037, 9.247], [0.568, 9.525, 5.652], [6.425, 4.067, 12.999], [5.408, 5.365, 9.382], [1.616, 6.398, 11.246], [9.56, 9.828, 8.066], [7.04, 9.358, 9.761], [1.297, 8.131, 5.155], [8.594, 6.121, 9.935], [2.722, 9.936, 9.432], [8.597, 4.931, 5.455], [8.565, 8.218, 11.59], [7.118, 2.236, 9.349], [1.332, 2.647, 18.005], [0.085, 3.268, 6.067], [8.609, 4.811, 14.56], [5.946, 1.899, 11.674], [8.351, 9.051, 7.311], [9.152, 0.88, 7.896], [5.559, 10.349, 6.688], [2.721, 3.237, 17.242], [2.392, 5.507, 12.279], [2.138, 6.81, 7.33], [2.89, 2.368, 12.795], [9.671, 9.324, 9.562], [5.864, 1.987, 14.414], [2.147, 7.919, 11.053], [9.245, 4.48, 8.039], [2.243, 1.184, 7.721], [7.773, 6.522, 7.406], [8.947, 6.668, 11.408], [3.089, 9.192, 10.817], [9.147, 3.828, 6.53], [1.614, 5.299, 5.272], [6.656, 2.453, 13.063], [8.038, 7.598, 5.069], [1.598, 0.23, 5.319], [6.657, 4.666, 8.665], [1.607, 3.85, 6.076], [4.051, 5.562, 8.588], [10.165, 6.702, 6.435], [6.602, 9.758, 5.548], [5.688, 2.447, 10.165], [1.216, 6.734, 5.995], [0.794, 3.569, 15.309], [5.871, 6.946, 9.537], [5.674, 8.597, 9.361], [2.69, 1.112, 6.152], [7.318, 5.216, 13.717], [10.52, 6.407, 11.678], [8.423, 9.486, 10.604], [4.648, 8.832, 10.601], [2.085, 1.196, 12.126], [8.066, 5.465, 8.586], [5.131, 4.049, 10.38], [8.625, 0.264, 11.482], [8.619, 6.443, 6.033], [5.19, 9.317, 7.92], [2.451, 5.576, 8.343], [8.099, 9.102, 5.699], [6.056, 3.731, 21.128], [4.586, 7.232, 22.516], [3.291, 1.985, 22.89], [4.479, 1.603, 18.765], [5.733, 8.982, 22.941], [5.538, 3.94, 17.865], [5.512, 7.017, 17.752], [8.586, 3.733, 20.938], [9.564, 8.449, 18.094], [7.173, 5.482, 21.419], [1.922, 1.985, 21.416], [7.062, 5.606, 19.398], [8.178, 2.098, 13.407], [9.76, 8.669, 14.204], [1.923, 8.984, 21.413], [7.686, 7.298, 18.323], [0.484, 1.982, 22.942], [3.126, 9.37, 16.344], [4.397, 8.47, 15.079], [3.292, 8.986, 22.888], [3.29, 5.488, 22.889], [4.586, 0.232, 22.518], [7.378, 3.82, 18.509], [2.01, 2.305, 19.389], [3.938, 3.423, 18.962], [4.265, 9.423, 17.988], [2.915, 5.497, 18.782], [8.193, 2.902, 16.738], [9.253, -0.036, 13.416], [3.336, 7.234, 20.931], [8.58, 5.377, 17.585], [5.731, 5.481, 22.941], [2.954, 7.26, 16.962], [8.541, 5.484, 22.895], [7.125, 1.929, 19.282], [7.584, 1.296, 15.476], [0.806, 3.734, 21.129], [2.053, 8.746, 19.266], [0.807, 7.234, 21.128], [0.485, 8.983, 22.941], [9.837, 7.233, 22.521], [0.377, 6.153, 16.031], [7.439, 10.217, 14.196], [4.885, 6.717, 15.887], [7.953, 6.018, 12.459], [9.945, 7.97, 16.065], [4.585, 3.731, 22.519], [8.586, 0.233, 20.936], [1.095, 9.192, 16.457], [8.542, 1.985, 22.896], [8.588, 7.232, 20.937], [9.56, 4.308, 16.257], [7.97, 7.649, 16.34], [7.174, 1.984, 21.421], [6.905, 8.982, 19.236], [9.602, 0.863, 15.219], [0.449, 4.002, 17.881], [3.336, 0.234, 20.932], [6.058, 0.234, 21.129], [9.839, 0.232, 22.52], [0.808, 0.233, 21.125], [1.921, 5.485, 21.415], [2.085, 5.277, 16.846], [5.733, 1.982, 22.946], [7.174, 8.983, 21.418], [5.933, 0.27, 18.736], [6.06, 7.232, 21.128], [9.836, 3.733, 22.522], [8.542, 8.986, 22.894], [3.711, 7.541, 18.852], [3.334, 3.734, 20.934], [0.483, 5.484, 22.943], [4.349, 1.7, 9.485], [1.114, 1.52, 15.132], [6.246, 6.13, 14.506], [4.536, 2.155, 16.259], [6.442, 0.538, 16.87], [3.601, 5.221, 15.558], [7.338, 8.09, 14.196], [0.514, 9.869, 18.456], [2.803, 3.731, 10.962], [0.685, 1.277, 17.449], [4.72, 0.046, 13.752], [3.908, 4.231, 13.559], [2.959, 0.617, 15.435], [0.558, 5.033, 13.621]]}, "run_times": ["melt and quench of 2 cells with the learned potential PET-MAD, 64 runs (158 atoms): 2,750 to 7,012 s each on 4 vCPUs (AMD EPYC, Intel Xeon).", "r²SCAN relaxation, 126 runs (158 atoms): 117 to 786 s each on 16 vCPUs (AMD EPYC, Intel Xeon).", "HSE06 single point, 4 runs (158 atoms): 365 to 646 s each on 16 vCPUs (AMD EPYC)."]}